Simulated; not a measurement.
{"formula": "La21Mn8C12Sb7", "space_group": "Fm-3m", "property": "magnetic moments under pressure", "method": {"name": "r²SCAN, from cells of slightly less and more volume with the shape and atoms relaxed, at 0 K", "program": "dft", "known_error": "In our tests of r²SCAN on three strongly magnetic metals, the net moment's fall with pressure was within 12% of the measured one in two of them, but three times too small in YFe₂, and in 29 crystals whose d ln m/d ln V was 1 or more, another meta-GGA found no magnetic order in half, and typically differed by a factor of two in the rest."}, "notes": ["The values leave out spin–orbit coupling.", "The remaining notes are on the crystal's structure and ground state.", "r²SCAN can give a metal moments that are too large, or that the real one lacks, and can choose the wrong order."], "caution": "Some of these results are doubtful; see the notes after them.", "structure": {"cell": {"a": 16.609}, "sites": [["La", "4a", 0, 0, 0], ["La", "32f", 0.1369, 0.1369, 0.1369], ["La", "48i", 0.5, 0.1702, 0.1702], ["Mn", "32f", 0.3065, 0.3065, 0.3065], ["C", "48g", 0.1043, 0.25, 0.25], ["Sb", "4b", 0.5, 0.5, 0.5], ["Sb", "24e", 0.2065, 0, 0]], "relaxed_in": "r²SCAN", "starting_structure": "a measured one from the Crystallography Open Database"}, "values": {"log_moment_slope_with_log_volume": null, "hydrostatic_bulk_modulus_GPa": 57.7}, "ground_state": {"method": "r²SCAN", "program": "dft", "energy_above_hull_meV_per_atom": 0, "magnetic_order": "antiferromagnetic"}, "notes_on_the_results": {"notes": ["With 2% less and more volume (steps of 0.02 in ln V), and the shape and atoms relaxed, in the same magnetic order, the pressure changes by +1.19 and −1.12 GPa, which is a bulk modulus of 57.7 GPa.", "The integral of the spin density's size, which is 0.61 μB per atom, changes by −1.83% when squeezed and by +3.09% when stretched. Those make no single slope, as where the spin state changes. The squeezed side alone gives a d ln m/d ln V of 0.91 and the stretched side 1.55, and neither counts as a result.", "Its elastic constants didn't settle whether the structure is mechanically stable, and these results are for it with its symmetry kept.", "The remaining notes are on the crystal's structure and ground state.", "In its magnetic order, a distortion strains the crystal by up to 0.3% and shifts atoms by up to 0.04 Å, which is averaged out in the structure that is given."]}, "run_times": {"this_property": ["r²SCAN relaxation in a fixed cell, 7 runs (48 atoms, 75 k-points, spin-polarised): from 6.9 min (3 steps) to 15 min (7 steps) on 16 vCPUs (AMD EPYC), summing to 75 min."]}}